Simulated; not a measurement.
{"formula": "PdB2O4", "space_group": "I-42d", "property": "point defect", "of": {"defect": "Ge on B's site", "site": ["B", "8d", 0.9992, 0.25, 0.125]}, "method": {"name": "HSE06 supercell at one k-point, with the atoms held where r²SCAN left them after a search in PBEsol, and corrected for its size", "program": "VASP 6.6.1, with our DFT code for the band gap and the permittivities, and pydefect 0.10.1 for the correction"}, "notes": ["Charges from +1 to −1 were calculated, in a supercell of 126 atoms whose images lie 11.7 Å apart. There, at one mean-value k-point, away from Γ, VASP relaxed eleven defect structures with PBEsol, and then, with r²SCAN, the best at each charge that the defect held. A relaxation stops, often at its first step in the second functional, once it is predicted to gain under 4 meV more in the first or 8 meV in the second, and that gain is counted. One that runs out of steps may have up to 50 meV left. The size correction (after Kumagai and Oba) uses a static permittivity of 6.3 to 6.5 by axis. Of two sites it is on the one that is lowest at a charge of +1, by 0.49 eV in PBEsol. Its other charges were started only there, and on another site its levels may differ.", "Only the nearest neighbours are listed, so longer bonds may be left out.", "In such a compound of Pd, HSE06's gap may be too wide as well as too narrow, and the levels' depths err with it.", "The remaining notes are on the crystal's structure and ground state.", "In our tests on compounds of Rh, Ir, Pd, Pt or Au with oxygen or a halogen, the gap in r²SCAN was typically 30 to 50% narrower than HSE06's, which may itself be too wide."], "caution": "Some of these results are doubtful; see the notes after them.", "structure": {"cell": {"a": 11.685, "c": 5.709}, "sites": [["Pd", "4a", 0, 0, 0], ["Pd", "8d", 0.4196, 0.25, 0.125], ["B", "8d", 0.9992, 0.25, 0.125], ["B", "16e", 0.1483, 0.6846, 0.4465], ["O", "8d", 0.2487, 0.25, 0.125], ["O", "8d", 0.5893, 0.25, 0.125], ["O", "16e", 0.0698, 0.6625, 0.248], ["O", "16e", 0.0736, 0.1872, 0.2913]], "relaxed_in": "r²SCAN", "starting_structure": "a measured one from the Crystallography Open Database"}, "values": {"host_band_gap_eV": 2.92, "stable_charges": [1, 0], "further_charges_may_be_stable": true, "transition_levels": [{"charges": "+1/0", "above_valence_band_eV": 2.2, "below_conduction_band_eV": 0.73}]}, "ground_state": {"method": "r²SCAN", "program": "our DFT code", "energy_above_hull_meV_per_atom": 0, "magnetic_order": "none"}, "notes_on_the_results": {"notes": ["VASP then ran HSE06 on two of the defect's structures and on the perfect cell, with the atoms held. Those are the states that were stable in r²SCAN or might become so, and the hybrid hasn't tested any other charge. The valence-band top is the perfect cell's highest level, moved by r²SCAN's step from its k-point to the true top, and the gap of 2.9 eV is HSE06's by our DFT code.", "As the Fermi level rises through the gap, the defect's charge goes from +1 to 0. (+1/0) lies 2.20 eV above the valence-band top and 0.73 eV below the conduction-band bottom. No negative state was found to be stable in the gap (but no starting structure put a second electron into the first one's distortion).", "Counting from the valence-band top, the study from r²SCAN's energies, in the same gap, has (+1/0) at 1.97 eV. That study's energy at a charge of 0 isn't plain r²SCAN's, whose self-interaction tends to spread a carrier. The trapped electron's energy is taken from its orbital, as calculated in the same structure without that carrier.", "At a charge of +1, it has 4 O at 1.73 to 1.76 Å, where B had 4 O at 1.48 Å. At a charge of 0, with one unpaired electron and 81% of the atoms' spin on one Pd, it has 4 O at 1.71 to 1.76 Å, where B had 4 O at 1.48 Å.", "At a charge of 0, HSE06 leaves a force of 0.8 eV/Å, net of any in the perfect cell, on an atom, so that state might gain up to some tenths of an eV by relaxing. With self-interaction taken out, the study in r²SCAN traps an electron 0.95 eV from the conduction-band bottom, at a charge of 0. Methods can differ by half an eV or more on such a carrier, even on one structure.", "At a charge of −1 the extra electrons spread widely from each of the search's usual starting structures that settled in PBEsol, whose conduction band lies too low. So four distorted starting structures were relaxed again at a k-point where that band lies 0.32 eV higher. None gave a settled structure with those electrons localised in the gap. A DX centre isn't ruled out."], "on_the_method": {"known_error": "Twenty donors' levels were 0.13 eV from measured ones on average, but the eight deeper than 0.1 eV were 0.3 off and the worst 1.2."}}, "run_times": {"this_property": ["Our DFT code, r²SCAN single point (42 atoms, 24 k-points): 22 s on 4 vCPUs (Intel Xeon).", "Our DFT code, HSE06 single point with band energies (42 atoms, 45 k-points, bands at 2 k-points): 4.4 min on 16 vCPUs (Intel Xeon).", "Our DFT code, r²SCAN single point with band energies (42 atoms, 45 k-points, bands at 4 k-points): 27 s on 4 vCPUs (Intel Xeon).", "Our DFT code, r²SCAN DFPT Γ-point phonons, permittivity and Born charges with their ground state (42 atoms, 81 k-points, further k-points of its own for the field's response): 5.7 min on 16 vCPUs (AMD EPYC).", "pydefect, finite-size charge corrections, 16 runs: 1 to 4 s each on 4 vCPUs, summing to 37 s.", "Its runs, timed or not, include those on the perfect crystal, and the semilocal search for the defect's structures."]}}